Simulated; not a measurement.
{"step": "Al(CH3)2* + RhCl3* → Al(CH3)2Cl* + RhCl2*", "face": "Rh(111)", "about": "Part of a network of reactions for the thermal atomic layer deposition of Rh on itself. The slab was cut from the crystal at rev-vdW-DF2's lattice (a = 3.811 Å), and is 6.6 Å thick, with its lowest 50% of atoms held. In rev-vdW-DF2's tests of this slab with Cl, CO and an adatom, a finer k-mesh than the energies' moved an energy of adsorption by up to 0.01 eV (0.6%), a wider cell (where the site was the same) by 0.04 eV (2.1%), and more held layers by 0.06 eV (3.0%), where the percentages are of those energies' mean size. The clean slab has no moment in rev-vdW-DF2, but r²SCAN+rVV10 has a magnetic state that is 3 meV an atom lower, which isn't used.", "method": "Plane-wave PAW DFT in our DFT code. rev-vdW-DF2 made the structures and vibrations, from starts that learned potentials proposed, and r²SCAN+rVV10, optB88-vdW and RPBE are single points on those structures. optB88-vdW is close kin to rev-vdW-DF2, so their agreement shows little, and RPBE has no dispersion, so it binds large fragments too weakly. A star marks what is adsorbed. Each fragment is alone in its cell on a clean face, where a film that grows is crowded and rough. Energies are electronic, with no zero-point energy unless they say so. The slab is Rh64, with its lowest 32 atoms held, in a cell of 1.01 nm² by 25 Å, with a dipole correction. Its k-mesh is 2×2 shifted for structures and 3×3 shifted for energies, which are extrapolated from a Gaussian smearing of 0.2 eV. Each energy had a search for lower electronic states. rev-vdW-DF2's also tested for a magnet, and the other methods have spin only where it found one. Wavenumbers are with the slab held still, so by the reduced mass the stretch of a bond to one of its atoms is too low, by up to about half where that atom is much the lighter. Reactants and products are each at their lowest found, and apart, from runs that aren't among those timed here. For a metal complex that any cycle doses, a whole silane, H2, O2, O3 and N2O, that is only among the forms in which it lands from the gas. Atoms count as bonded within 1.22 times the sum of their covalent radii plus 0.1 Å, and hollows of different stacking aren't told apart.", "search": "The learned potential PET-MAD began 18 scans and 40 guesses with the bonds half made, and refined the lowest, which it also tried at 24 other places. Another learned potential climbed from 32 copies of the lowest tops. DFT tried 3 of the lowest paths, and a lower one may exist. Moves between sites and conformers are taken to be faster than the step. One calculator jumped between all these structures, which is the likely cause of any warning on its trajectory's energy.", "known_errors": ["Against 15 barriers of small molecules on Ru, Rh, Ir and NiAl, derived from measurements (three are those of functionals that match molecular beams, one of them RPBE), the mean absolute error was 0.41 eV (46% of the mean size) in rev-vdW-DF2, 0.50 (55%) in r²SCAN+rVV10, 0.35 (39%) in optB88-vdW and 0.16 (18%) in RPBE. On average rev-vdW-DF2 put the 7 from the gas 0.56 eV (77%) too low, the 5 splittings on the surface 0.29 eV (31%) too low and the 3 recombinations 0.28 eV (22%) too high. In rev-vdW-DF2, 29 differences between them of over 0.2 eV (0.87 on average) were 58% off, and 86% had the right sign. So rev-vdW-DF2 missed our pass mark (0.2 eV and 25%, with differences under 50% off and 85% right in sign). RPBE met it. Trends between faces are barely tested. No measured case had a halogen, a precursor or a large ligand, or was on Mo or a silicide.", "In all 26 whole reactions that were checked against tabulated enthalpies (of metal halides, carbonyls and RuO₄), all four methods put the way from the gaseous precursor to the film too far uphill, by a mean 1.6 to 1.9 eV a molecule (47% to 57% of the mean size). Their spread doesn't show this error, and how it's shared among the steps is unknown.", "A random 162 steps were searched again on PET-MAD alone, about three times as hard and from another seed. In rev-vdW-DF2 its top was over 0.1 eV lower (about 14% of a typical barrier) in 24, and that much higher in 11. Only 10 of the lower ones were converged saddles that lead to the products, and those were at most 0.5 eV lower.", "As a test of the program alone, VASP made r²SCAN+rVV10 single points on the same structures for 1099 steps of smaller fragments without spin. Its barriers differed from our DFT code's by a mean 0.004 eV (0.6% of their mean size), and by at most 0.03."], "outcome": "On the lowest proposed path DFT couldn't converge this step's saddle, so the barrier is only an estimate, which may be too high or too low. The top is no stationary point: DFT relaxed it with its reacting coordinates held where PET-MAD's path was highest, and with springs on any other bond within the adsorbate that was about to part. ", "reaction_energy_eV": {"rev-vdW-DF2": -0.04, "r²SCAN+rVV10": -0.17, "optB88-vdW": -0.01, "RPBE": -0.05, "range": "0.16 eV, of values near zero (0.16 eV without RPBE)", "signs": "too near zero to tell"}, "in_rev-vdW-DF2": {"apart": {"Al(CH3)2*": "Al to 3 Rh; C to 1 Rh", "RhCl3*": "Rh to 3 Rh; Cl to 1 Rh (×3)", "Al(CH3)2Cl*": "Al to 3 Rh; C to 1 Rh (×2)", "RhCl2*": "Rh to 3 Rh; Cl to 2 Rh; Cl to 1 Rh"}, "at_the_top": {"bonds_to_the_slab_Å": {"Al1–Rh(s)": [2.47, 2.47, 2.51], "C2–Rh(s)": [2.14], "Rh10–Rh(s)": [2.49, 2.64, 2.7], "Cl11–Rh(s)": [2.43], "Cl12–Rh(s)": [2.35], "Cl13–Rh(s)": [2.41]}, "own_bonds_Å": {"Al1–C2": 2.42, "Al1–C6": 1.95, "Rh10–Cl11": 2.33, "Rh10–Cl13": 2.31}, "bader_charge_e": 0.19, "bader_charges_e": {"Al1": 2.03, "C2": -0.33, "C6": -0.72, "Rh10": 0.34, "Cl11": -0.4, "Cl12": -0.46, "Cl13": -0.39}, "work_function_eV": {"clean": 5.43, "with_it": 5.13}, "d_band_centre_of_the_bonded_atoms_when_clean_eV": -1.77, "largest_move_of_a_slab_atom_Å": 0.19, "wavenumbers_cm-1": "30i 32 51 63 66 73 78 95 111 130 148 156 174 177 183 195 226 234 253 262 281 415 635 641 643 673 725 1159 1200 1363 1367 1388 1398 2752 2898 2938 2998 3019 3035", "structure_Å": "Al1 0.00 0.00 1.96; C2 -2.23 -0.89 2.19; H3 -2.11 -0.02 2.86; H4 -1.88 -1.81 2.69; H5 -3.34 -0.97 2.11; C6 0.44 0.14 3.86; H7 0.12 -0.78 4.38; H8 -0.07 1.00 4.32; H9 1.52 0.26 3.99; Rh10 -0.17 -6.46 2.07; Cl11 2.12 -6.89 2.28; Cl12 0.10 -3.55 2.40; Cl13 -2.38 -7.05 2.35; Rh(s) -1.52 -0.80 0.18; Rh(s) 1.28 -0.82 0.01; Rh(s) -0.12 1.58 0.02; Rh(s) 1.22 -5.45 -0.02; Rh(s) -0.12 -7.84 -0.01; Rh(s) -1.45 -5.45 -0.01; Rh(s) 2.58 -7.76 0.06; Rh(s) -0.10 -3.12 0.10; Rh(s) -2.81 -7.79 0.09"}}, "run_times": ["a search for a fragment's poses with the learned potential PET-MAD (73 atoms): 399 s on 16 vCPUs (AMD EPYC).", "a search for a step's saddles with the learned potential PET-MAD (77 atoms): 1,496 s on 16 vCPUs (AMD EPYC).", "rev-vdW-DF2 search for a saddle and its ends in our DFT code, with the learned potential PET-MAD choosing the steps (77 atoms): 1,442 s on 16 vCPUs (Intel Xeon).", "rev-vdW-DF2 relaxation of a slab in our DFT code (64 atoms): 27 s on 16 vCPUs (AMD EPYC).", "rev-vdW-DF2 single point on a slab in our DFT code, with a search for lower electronic states, 3 runs (64 to 77 atoms): 18 to 696 s each on 16 vCPUs (AMD EPYC, Intel Xeon).", "r²SCAN+rVV10 single point on a slab in our DFT code, with a search for lower electronic states, 2 runs (64 to 77 atoms): 101 to 286 s each on 16 vCPUs (AMD EPYC, Intel Xeon).", "optB88-vdW single point on a slab in our DFT code, with a search for lower electronic states, 2 runs (64 to 77 atoms): 40 to 69 s each on 16 vCPUs (AMD EPYC, Intel Xeon).", "RPBE single point on a slab in our DFT code, with a search for lower electronic states, 2 runs (64 to 77 atoms): 29 to 44 s each on 16 vCPUs (AMD EPYC).", "searches for saddles and their ends with a learned potential, and not DFT (77 atoms): 20 s on one shared H100.", "rev-vdW-DF2 force constants of an adsorbate by finite differences in our DFT code, 3 runs (77 atoms): 358 to 1,017 s each on 16 vCPUs (AMD EPYC, Intel Xeon)."]}